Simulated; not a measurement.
{"formula": "SnO2", "space_group": "P4_2/mnm", "property": "the optical frequencies, with the atoms that move in each", "method": {"name": "lattice dynamics at Γ, starting from the crystal as relaxed in rVV10", "program": "VASP 6.6.1", "run_in": "rVV10", "as_run": ["VASP calculated the vibrations at Γ from displacements in rVV10, for the relaxed crystal."], "in_general": "The harmonic frequencies at the zone centre of the primitive cell are calculated in the ground state's own method and magnetic order, for a metal or an insulator. They leave out the longitudinal shift, anharmonicity and the rest of the zone, so they can't show that a crystal is stable. Against 15 or more crystals' measurements, r²SCAN's and HSE06's highest frequency was typically 2 or 3% off, more if soft. Our DFT code gives the force constants, or VASP the forces on displaced atoms, from which our own scripts take them. The scripts impose the crystal's symmetry and the acoustic sum rule, and find the modes."}, "notes": ["VASP calculated the vibrations at Γ from displacements in rVV10, for the relaxed crystal."], "structure": {"cell": {"a": 4.834, "c": 3.268}, "sites": [["Sn", "2a", 0, 0, 0], ["O", "4f", 0.3063, 0.3063, 0]], "relaxed_in": "rVV10", "starting_structure": "a measured one from the Crystallography Open Database"}, "values": {"lowest_optical_vibration_at_Γ_in_cm⁻¹": 95, "highest_vibration_at_Γ_without_the_longitudinal_shift_in_cm⁻¹": 705}, "notes_on_the_results": {"notes": ["Optical vibrations at Γ in cm⁻¹, each with the element that has the largest share of its kinetic energy: 95 (100% O), 139 (92% Sn), 210 (×2, 80% O), 262 (×2, 93% Sn), 332 (100% O), 426 (79% O), 437 (×2, 100% O), 524 (92% O), 552 (×2, 92% O), 589 (100% O), 705 (100% O). In a polar crystal these are the transverse frequencies.", "Each element's frequency in cm⁻¹, if one of its atoms moved in every primitive cell, all in step, with the other atoms held, as a root mean square over sites and directions: Sn 212 and O 446. That leaves out the forces between an atom and its own copies, the nearest 3.3 Å away, so an atom that moved alone could be far faster. The root mean square of all the frequencies at Γ, with the three acoustic ones as zero, is 384 cm⁻¹."]}, "run_times": {"this_calculation": ["VASP, rVV10 forces in one displaced cell for Γ phonons, 5 runs (6 atoms, 504 k-points): 78 s to 2.3 min each on 16 vCPUs, summing to 8.7 min."]}}